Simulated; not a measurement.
{"formula": "LiLa2FeO6", "space_group": "R-3", "property": "Bader charges", "method": {"name": "r²SCAN+U (U = 2.5 eV on Fe), with Bader's analysis of the density", "program": "our DFT code", "known_error": "In our tests on over 100 crystals, our DFT code's and VASP's mean charges of an element differed by 0.01 e in the median, and by about 0.3 e at most, in perchlorates, where our DFT code's match a calculation with all the electrons."}, "notes": ["A Bader charge is not an oxidation state: in a salt it's usually smaller, and in an alloy it also counts how the atoms share the space.", "Our own script averages the atoms' charges, and gives any maximum of the density on a bond between two like atoms of a non-metal or metalloid to those atoms.", "The remaining notes are on the crystal's structure and ground state.", "In our tests on oxides, the gap in r²SCAN with a U missed measured ones by 0.5 eV on average, and was about as often too wide as too narrow.", "r²SCAN+U can choose the wrong magnetic order, or give one to a crystal that really has none."], "values": {"mean_charges_e": {"Li": 0.9, "La": 2.17, "Fe": 1.98, "O": -1.2}, "mean_basin_volumes_Å3": {"Li": 2.7, "La": 17.1, "Fe": 6.0, "O": 11.7}}, "structure": {"cell": {"a": 5.459, "c": 13.111}, "sites": [["Li", "3a", 0, 0, 0], ["La", "6c", 0, 0, 0.2497], ["Fe", "3b", 0, 0, 0.5], ["O", "18f", 0.0176, 0.4599, 0.2472]], "relaxed_in": "r²SCAN+U (U = 2.5 eV on Fe)", "starting_structure": "a calculated one from the Materials Project"}, "ground_state": {"method": "r²SCAN+U", "program": "our DFT code", "energy_above_hull_meV_per_atom": 0, "magnetic_order": "antiferromagnetic"}, "run_times": {"this_property": ["Our DFT code, r²SCAN+U single point with Bader charges (20 atoms, 200 k-points, spin-polarised): 63 s on 16 vCPUs (AMD EPYC)."]}}